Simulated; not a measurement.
{"formula": "Y2SiO5", "space_group": "C2/c", "property": "point defect", "of": {"defect": "F on O's site", "site": ["O", "8f", 0.0898, 0.4978, 0.1415]}, "method": {"name": "HSE06 supercell at one k-point, with the atoms relaxed from where r²SCAN left them after a search in PBEsol, and corrected for its size, with r²SCAN's changes of energy in a larger supercell of 192 atoms", "program": "VASP 6.6.1, with our DFT code for the band gap and the permittivities, and pydefect 0.10.1 for the correction", "known_error": "Twenty donors' levels were 0.13 eV from measured ones on average, but the eight deeper than 0.1 eV were 0.3 off and the worst 1.2; those tests had no larger supercell and no relaxation in the hybrid."}, "notes": ["The remaining notes are on the crystal's structure and ground state.", "The gap in r²SCAN is typically 20 to 30% too narrow, by our tests."], "caution": "Some of these results are doubtful; see the notes after them.", "structure": {"cell": {"a": 14.431, "b": 6.739, "c": 10.426, "beta": 122.2}, "sites": [["Y", "8f", 0.0367, 0.2446, 0.4653], ["Y", "8f", 0.1416, 0.1234, 0.8352], ["Si", "8f", 0.1814, 0.4094, 0.3075], ["O", "8f", 0.0178, 0.0954, 0.8974], ["O", "8f", 0.0898, 0.4978, 0.1415], ["O", "8f", 0.1191, 0.2133, 0.3206], ["O", "8f", 0.2036, 0.1466, 0.6751], ["O", "8f", 0.2005, 0.4319, 0.9371]], "relaxed_in": "r²SCAN", "starting_structure": "a measured one from the Crystallography Open Database"}, "values": {"host_band_gap_eV": 6.5, "stable_charges": [1, -1], "transition_levels": [{"charges": "+1/-1", "above_valence_band_eV": 5.01, "below_conduction_band_eV": 1.49}]}, "ground_state": {"method": "r²SCAN", "program": "our DFT code", "energy_above_hull_meV_per_atom": 0, "magnetic_order": "none"}, "notes_on_the_results": {"notes": ["Charges from +1 to −1 were calculated, in a supercell of 96 atoms whose images lie 10.4 Å apart. There, at one mean-value k-point, away from Γ, VASP relaxed 34 defect structures with PBEsol, and then, with r²SCAN, the best at each charge that the defect held. A relaxation stops, often at its first step in the second functional, once it is predicted to gain under 4 meV more in the first or 8 meV in the second, and that gain is counted. One that runs out of steps may have up to 50 meV left. The size correction (after Kumagai and Oba) uses a static permittivity of 10.0 to 12.0 by axis. Each of three sites of O had its own search through the charges. The numbers here are for the site O2, on which the defect costs least in r²SCAN, to within 0.05 eV, at a charge of −1. Of the five sites that O has, only three were calculated.", "VASP then relaxed the perfect cell and three of the defect's structures in HSE06, on the same lattice. The perfect cell's atoms moved by up to 0.06 Å, which gained 0.08 eV, and the defect's structures were given the same moves beforehand. The valence-band top is the perfect cell's highest level, moved by r²SCAN's step from its k-point to the true top. The gap of 6.50 eV is HSE06's by our DFT code on r²SCAN's structure, less the 0.01 eV by which relaxing narrowed it at the cell's k-point.", "With r²SCAN, VASP also relaxed the states that are stable or nearly so in a larger supercell, of 192 atoms whose images lie 13.5 Å apart, and corrected them likewise. That changed their energies by +0.01 eV at +1, −0.01 eV at 0 and +0.02 eV at −1. HSE06 wasn't run in that cell, and its energies at those charges are given the same changes.", "As the Fermi level rises through the gap, the defect's charge goes from +1 to −1. (+1/−1) lies 5.01 eV above the valence-band top and 1.49 eV below the conduction-band bottom. It takes more than one electron at once (negative U), and there the charge 0 lies 0.78 eV higher.", "Counting from the valence-band top, the study from r²SCAN's energies, in HSE06's gap of 6.51 eV on r²SCAN's structure, has (+1/−1) at 4.92 eV.", "At a charge of +1, it has 1 Si at 1.69 Å and 1 Y at 2.43 Å, where O had 1 Si at 1.63 Å and 2 Y at 2.28 to 2.34 Å (of which 1 Y is now 2.58 Å away). At a charge of −1, it has 3 Y at 2.43 to 2.67 Å, 7 O at 2.54 to 2.93 Å and 2 Si at 2.69 to 2.85 Å, where O had 1 Si at 1.63 Å, 2 Y at 2.28 to 2.34 Å and 2 O at 2.55 to 2.66 Å (of which 1 Y is now 3.18 Å away), and lies 2.0 Å off the site.", "The defect's own relaxation in HSE06 gained 0.01 eV at +1, 0.02 eV at 0 and 0.03 eV at −1.", "The levels on the other sites are only for information, and are from r²SCAN's energies in the first supercell, counted from HSE06's valence-band top. On O1 it costs 0.84 eV less in mid-gap, and has (+1/0) at 5.76 eV; (0/−1) unsettled at 5.86 eV. On O3 it costs 0.34 eV more in mid-gap, and has (+1/−1) at 5.28 eV.", "At a charge of −1 it has moved so far that it is really an interstitial beside a vacancy. Only the nearest neighbours are listed, so longer bonds may be left out. An element's sites are numbered in the order in which the structure lists them.", "HSE06 often makes so wide a gap too narrow, by a few tenths of an eV or, in the widest, by over 2 eV, so levels may lie further from one edge or both than is given, and one just inside the true gap may be missed."]}, "run_times": {"this_property": ["Our DFT code, r²SCAN single point (32 atoms, 30 k-points): 17 s on 4 vCPUs (Intel Xeon 6975P-C).", "Our DFT code, HSE06 single point with band energies (32 atoms, 16 k-points, bands at 4 k-points): 2.1 min on 16 vCPUs (AMD EPYC).", "Our DFT code, r²SCAN single point with band energies (32 atoms, 60 k-points, bands at 4 k-points): 10 s on 16 vCPUs (AMD EPYC).", "Our DFT code, r²SCAN DFPT Γ-point phonons, permittivity and Born charges with their ground state (32 atoms, 30 k-points, further k-points of its own for the field's response): 86 s on 16 vCPUs (AMD EPYC).", "pydefect, finite-size charge corrections, 45 runs: 1 to 6 s each on 4 vCPUs, summing to 1.8 min.", "Its runs, timed or not, include those on the perfect crystal, and the semilocal search for the defect's structures."]}}